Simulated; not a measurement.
{"material": "amorphous SiO₂/largely crystalline HfO₂ with an oxide layer of 50% Ge and 50% Ra", "family": "dipole layers between amorphous silica and largely crystalline hafnia", "design": {"dopant": "Ra", "codopant": "Ge", "share": 50}, "added_cations_1e14_per_cm2": {"Ge": 3.63, "Ra": 3.63}, "method": "Learned potentials made this structure. NEP89 quenched the two films, and PET-MAD relaxed them, and then, with every mass set to 25 u, melted the middle of the stack at 5000 K, held it at 3200 K for 4.5 ps, cooled it to 1400 K in 9 ps and then to 100 K, and relaxed it. r²SCAN at 500 eV (PAW, Γ point, dipole correction) then relaxed it for up to 12 steps, towards 0.12 eV/Å. Atoms tagged 0 stayed where the potentials put them, and those tagged 2 moved as one body. The undoped stacks' and crystalline oxides' values were calculated beforehand in the DFT code, with the same PAW files. A threshold shift is the vacuum step of a blank, which is the same stack with a layer of HfO₂, less this stack's.", "check_against_measurements": "This method missed its check: for six elements, differences between mean shifts were 0.32 V off, where 0.25 was allowed and predicting no change gives 0.44. That supports a large change's direction, and not its size. The other quantities are unchecked. No measured shift was compared for Ge. No measured shift was compared for Ra.", "limits": "There is no silicon channel, gate metal or fixed charge, and the layer was put at the interface by hand. The potentials have no explicit long-range electrostatics. PET-MAD's energies favour large dipoles more than r²SCAN's do, so it probably exaggerates differences between layers. The slab's free faces can set its gap. The melt's height is fixed by an assumed volume for each oxide, which the added thickness mostly repeats.", "note": "This is one small glass. Its step scatters from glass to glass by 0.6 to 1.2 V, depending on the layer, so only the mean of many is a prediction. A state's shares are as the DFT code divides it among the atoms, and another division would give other shares.", "zero_of_the_shifts": "The blank only adds HfO₂ to HfO₂, which should shift nothing, yet its vacuum step lies 0.26 ± 0.05 V from that of the stack with no layer, for an unknown cause. So the zero of these shifts is unsure by about that much, and those from the blank were mostly more negative than the measured ones.", "threshold_shift_of_all_cells_V": {"mean": -0.895, "standard_error": 0.082, "cells": 118, "mean_from_the_stack_with_no_layer": -0.644}, "r2SCAN": {"vacuum_step_hafnia_less_silica_eV": -0.389, "slab_gap_eV": 3.232, "highest_filled_state_shares": {"O": 0.95, "Si": 0.0, "Hf": 0.01, "Ge": 0.02, "Ra": 0.02}, "lowest_empty_state_shares": {"O": 0.64, "Si": 0.28, "Hf": 0.0, "Ge": 0.04, "Ra": 0.03}, "threshold_shift_V": -1.234, "largest_force_left_eV_per_angstrom": 0.081, "dopants": {"Ge": {"effective_coordination_number": 3.74, "oxygen_bond_angstrom": 1.755, "share_of_its_oxygens_on_Si": 0.2, "share_of_its_oxygens_on_Hf": 0.47}, "Ra": {"effective_coordination_number": 5.44, "oxygen_bond_angstrom": 2.768, "share_of_its_oxygens_on_Si": 0.19, "share_of_its_oxygens_on_Hf": 0.5}}, "Si_O_Si_bridges": 45, "oxygens_on_one_Si": 5, "O_O_bonds": 0}, "structure_from_the_learned_potentials": {"cell_angstrom": [10.5, 10.5, 30.0], "elements": "O Si O Si O O O Si Si Si Si O O O O O O O Si O O O O O O O O Si Si O O O Si Si Si Si O O O O O Si O Si Si O O Si O O O Si Si Si O O Si O O O O O O O O O O Si Si O O Si O O O O Hf O Hf O Hf O O O O O O O Hf O O O O Hf O Hf Hf Hf Hf Hf O O O O O O O O Hf Hf O O O O O O O O Hf Hf O O Hf O Hf O O Hf O Hf O Hf O O Hf O Hf O Hf Hf O Hf O O O O Ge Ra O O O Ra Ra Ra Ge Ge O O O O Ge O O O", "tags": "11100011011101111000110011011101001011001111000111100000000100000100000112211211111112122112122122112222121111211122211212222222211211212212112211111111111111111111", "positions_angstrom": [[0.668, 5.996, 16.958], [6.648, 10.194, 12.308], [6.562, 2.398, 10.137], [8.991, 2.382, 6.581], [5.299, 9.043, 7.48], [9.316, 6.219, 5.495], [1.839, 2.74, 13.386], [9.08, 1.24, 11.63], [4.609, 7.704, 8.063], [4.841, 8.132, 11.152], [6.626, 2.558, 11.744], [2.467, 1.977, 10.861], [9.418, 9.768, 7.843], [0.118, 1.2, 12.075], [7.097, 5.386, 10.002], [3.523, 8.148, 12.04], [4.416, 5.018, 9.956], [3.86, 3.095, 8.368], [1.38, 1.75, 6.94], [6.755, 5.609, 5.488], [6.631, 9.875, 17.016], [5.857, 6.815, 11.739], [10.026, 8.776, 5.494], [5.055, 3.831, 6.229], [5.934, 4.042, 11.987], [8.878, 1.156, 10.025], [8.08, 2.36, 7.935], [7.255, 7.404, 12.86], [0.493, 4.992, 10.641], [0.537, 6.312, 11.599], [10.437, 7.407, 7.693], [8.192, 2.519, 12.204], [5.292, 5.45, 6.161], [2.692, 6.386, 6.512], [2.562, 0.807, 9.705], [8.342, 5.941, 9.121], [8.633, 7.551, 12.002], [9.707, 5.364, 9.74], [0.071, 2.704, 6.854], [8.96, 0.892, 5.877], [4.574, 7.69, 9.655], [1.302, 2.441, 11.969], [0.266, 3.593, 11.383], [10.232, 7.728, 11.59], [9.948, 10.167, 6.344], [8.339, 5.241, 7.68], [8.464, 3.611, 5.662], [7.553, 1.523, 9.169], [6.643, 8.889, 13.342], [0.585, 8.659, 12.6], [5.995, 1.206, 12.498], [4.161, 2.634, 6.846], [5.199, 0.071, 7.995], [8.218, 5.172, 6.061], [0.951, 0.298, 6.342], [2.693, 2.35, 6.175], [10.4, 7.28, 6.062], [2.547, 5.174, 7.605], [3.906, 0.121, 8.974], [10.271, 8.484, 10.147], [8.208, 7.57, 8.962], [5.4, 6.366, 7.528], [3.919, 6.022, 5.478], [6.625, 0.3, 8.703], [1.715, 1.569, 8.504], [1.906, 4.7, 9.904], [4.995, 1.237, 6.869], [9.597, 8.398, 8.692], [3.162, 4.442, 8.933], [3.12, 7.67, 7.406], [1.366, 6.71, 5.66], [5.748, 5.222, 10.833], [2.458, 4.826, 19.405], [1.816, 9.745, 24.518], [1.817, 6.247, 24.522], [8.136, 2.606, 20.382], [4.114, 4.384, 20.431], [1.815, 2.744, 24.518], [6.706, 9.693, 19.162], [0.105, 6.188, 20.731], [4.162, 1.128, 20.356], [3.461, 1.356, 15.869], [0.097, 2.785, 20.863], [4.98, 6.275, 20.779], [6.818, 6.373, 16.943], [4.221, 4.497, 22.509], [5.344, 8.092, 18.86], [9.471, 4.502, 22.507], [2.967, 7.996, 24.094], [5.367, 9.758, 20.875], [2.997, 10.018, 19.998], [9.475, 7.995, 22.509], [1.537, 3.151, 17.076], [2.964, 0.995, 24.091], [6.742, 0.998, 22.705], [1.114, 6.282, 18.939], [0.381, 9.745, 22.989], [5.632, 6.246, 22.993], [4.099, 8.162, 20.392], [9.165, 7.997, 20.412], [9.468, 1.001, 22.506], [1.496, 4.497, 22.704], [9.508, 9.749, 24.457], [9.506, 2.749, 24.458], [8.099, 9.77, 20.681], [9.509, 6.247, 24.464], [9.449, 3.784, 15.854], [10.454, 8.026, 18.775], [1.348, 9.577, 18.888], [9.124, 4.474, 20.37], [6.746, 4.498, 22.703], [5.704, 0.999, 19.039], [8.387, 0.537, 18.55], [7.886, 8.014, 18.799], [4.218, 0.996, 22.508], [7.068, 6.246, 24.521], [4.258, 9.748, 24.466], [3.396, 2.223, 18.55], [6.67, 2.866, 19.002], [8.213, 0.997, 24.09], [0.576, 1.031, 19.002], [4.258, 6.244, 24.462], [8.218, 7.996, 24.092], [1.501, 7.996, 22.702], [2.964, 4.494, 24.092], [7.065, 2.749, 24.519], [6.748, 7.995, 22.704], [5.628, 2.748, 22.992], [7.067, 9.745, 24.519], [9.432, 0.913, 20.348], [1.766, 9.611, 17.039], [5.629, 9.746, 22.993], [5.438, 2.802, 20.844], [0.138, 9.686, 20.818], [0.378, 2.747, 22.989], [7.888, 4.538, 18.74], [8.216, 4.497, 24.092], [1.492, 0.996, 22.702], [1.516, 2.848, 19.327], [0.38, 6.248, 22.992], [2.838, 2.671, 20.861], [6.641, 6.259, 18.845], [4.223, 8.002, 22.511], [4.255, 2.746, 24.461], [7.011, 2.285, 17.043], [8.883, 0.244, 15.645], [2.185, 9.385, 12.219], [4.13, 9.459, 15.851], [5.408, 4.479, 18.901], [7.383, 6.472, 14.082], [2.058, 9.992, 10.553], [8.819, 7.898, 16.202], [0.868, 1.097, 15.086], [6.647, 4.308, 15.344], [0.152, 4.322, 16.868], [3.417, 2.777, 16.806], [4.256, 4.148, 16.36], [8.025, 6.236, 20.582], [2.653, 10.174, 13.633], [8.238, 10.425, 12.134], [7.787, 0.723, 16.848], [2.491, 7.654, 19.302], [10.489, 4.29, 18.759], [5.759, 9.472, 11.137]]}, "structure_after_r2SCAN": {"cell_angstrom": [10.5, 10.5, 30.0], "elements": "O Si O Si O O O Si Si Si Si O O O O O O O Si O O O O O O O O Si Si O O O Si Si Si Si O O O O O Si O Si Si O O Si O O O Si Si Si O O Si O O O O O O O O O O Si Si O O Si O O O O Hf O Hf O Hf O O O O O O O Hf O O O O Hf O Hf Hf Hf Hf Hf O O O O O O O O Hf Hf O O O O O O O O Hf Hf O O Hf O Hf O O Hf O Hf O Hf O O Hf O Hf O Hf Hf O Hf O O O O Ge Ra O O O Ra Ra Ra Ge Ge O O O O Ge O O O", "tags": "11100011011101111000110011011101001011001111000111100000000100000100000112211211111112122112122122112222121111211122211212222222211211212212112211111111111111111111", "positions_angstrom": [[0.646, 5.871, 17.086], [6.649, 10.16, 12.303], [6.564, 2.388, 10.131], [8.991, 2.382, 6.581], [5.299, 9.043, 7.48], [9.316, 6.219, 5.495], [1.848, 2.742, 13.403], [9.082, 1.224, 11.624], [4.609, 7.704, 8.063], [4.84, 8.1, 11.155], [6.622, 2.538, 11.743], [2.454, 1.967, 10.865], [9.418, 9.768, 7.843], [0.112, 1.19, 12.076], [7.088, 5.382, 9.981], [3.49, 8.098, 11.982], [4.416, 5.009, 9.955], [3.86, 3.095, 8.368], [1.38, 1.75, 6.94], [6.755, 5.609, 5.488], [6.553, 9.755, 17.156], [5.851, 6.786, 11.731], [10.026, 8.776, 5.494], [5.055, 3.831, 6.229], [5.94, 4.022, 11.974], [8.891, 1.153, 10.01], [8.08, 2.36, 7.935], [7.289, 7.385, 12.885], [0.492, 4.977, 10.645], [0.543, 6.309, 11.577], [10.437, 7.407, 7.693], [8.192, 2.505, 12.184], [5.292, 5.45, 6.161], [2.692, 6.386, 6.512], [2.555, 0.798, 9.721], [8.342, 5.941, 9.121], [8.632, 7.537, 11.969], [9.703, 5.354, 9.735], [0.071, 2.704, 6.854], [8.96, 0.892, 5.877], [4.598, 7.67, 9.644], [1.298, 2.425, 11.999], [0.276, 3.58, 11.383], [10.233, 7.724, 11.586], [9.948, 10.167, 6.344], [8.339, 5.241, 7.68], [8.464, 3.611, 5.662], [7.558, 1.52, 9.174], [6.654, 8.86, 13.33], [0.588, 8.654, 12.58], [6.004, 1.179, 12.482], [4.161, 2.634, 6.846], [5.199, 0.071, 7.995], [8.218, 5.172, 6.061], [0.951, 0.298, 6.342], [2.693, 2.35, 6.175], [10.4, 7.28, 6.062], [2.547, 5.174, 7.605], [3.906, 0.121, 8.974], [10.279, 8.476, 10.132], [8.208, 7.57, 8.962], [5.4, 6.366, 7.528], [3.919, 6.022, 5.478], [6.625, 0.3, 8.703], [1.715, 1.569, 8.504], [1.894, 4.696, 9.882], [4.995, 1.237, 6.869], [9.597, 8.398, 8.692], [3.162, 4.442, 8.933], [3.12, 7.67, 7.406], [1.366, 6.71, 5.66], [5.753, 5.213, 10.84], [2.365, 4.715, 19.592], [1.714, 9.615, 24.652], [1.715, 6.117, 24.656], [8.066, 2.455, 20.463], [4.041, 4.259, 20.559], [1.712, 2.615, 24.653], [6.636, 9.554, 19.273], [0.02, 6.046, 20.871], [4.11, 1.002, 20.485], [3.396, 1.136, 16.098], [0.018, 2.679, 20.999], [4.892, 6.151, 20.935], [6.814, 6.225, 17.075], [4.119, 4.368, 22.643], [5.25, 7.956, 18.972], [9.368, 4.373, 22.642], [2.864, 7.866, 24.228], [5.29, 9.62, 21.011], [2.97, 9.902, 20.038], [9.372, 7.865, 22.643], [1.557, 3.038, 17.256], [2.861, 0.866, 24.225], [6.64, 0.868, 22.839], [1.031, 6.157, 19.087], [0.278, 9.615, 23.123], [5.529, 6.117, 23.127], [4.029, 8.036, 20.51], [9.078, 7.866, 20.547], [9.365, 0.872, 22.64], [1.394, 4.368, 22.838], [9.405, 9.619, 24.591], [9.403, 2.62, 24.592], [8.019, 9.65, 20.819], [9.407, 6.117, 24.598], [9.539, 3.595, 15.912], [10.361, 7.882, 18.916], [1.271, 9.438, 19.015], [9.051, 4.333, 20.493], [6.644, 4.369, 22.837], [5.679, 0.884, 19.202], [8.378, 0.332, 18.661], [7.801, 7.88, 18.953], [4.115, 0.867, 22.642], [6.966, 6.117, 24.656], [4.156, 9.618, 24.6], [3.403, 2.164, 18.74], [6.589, 2.763, 19.1], [8.11, 0.868, 24.224], [0.53, 0.904, 19.166], [4.156, 6.115, 24.596], [8.115, 7.866, 24.227], [1.399, 7.867, 22.837], [2.861, 4.365, 24.227], [6.962, 2.619, 24.654], [6.646, 7.866, 22.838], [5.525, 2.618, 23.126], [6.965, 9.616, 24.653], [9.357, 0.779, 20.463], [1.62, 9.421, 17.165], [5.527, 9.616, 23.128], [5.372, 2.691, 20.981], [0.059, 9.545, 20.96], [0.276, 2.618, 23.124], [7.826, 4.411, 18.871], [8.113, 4.368, 24.226], [1.39, 0.866, 22.836], [1.46, 2.723, 19.469], [0.278, 6.118, 23.127], [2.763, 2.527, 21.013], [6.58, 6.134, 18.95], [4.121, 7.873, 22.646], [4.152, 2.617, 24.595], [7.016, 2.162, 17.184], [8.801, 0.118, 15.731], [2.193, 9.366, 12.223], [4.018, 9.218, 15.999], [5.332, 4.383, 19.033], [7.428, 6.426, 14.077], [2.052, 9.98, 10.543], [8.831, 7.818, 16.39], [0.815, 1.056, 15.176], [6.734, 4.2, 15.427], [0.172, 4.183, 16.986], [3.43, 2.598, 16.956], [4.33, 3.91, 16.444], [7.952, 6.095, 20.72], [2.683, 10.142, 13.625], [8.234, 10.401, 12.096], [7.736, 0.575, 16.973], [2.389, 7.533, 19.48], [10.421, 4.159, 18.868], [5.749, 9.445, 11.132]]}, "run_times": ["melt and quench of 2 cells with the learned potential PET-MAD, 64 runs (164 atoms): 2,034 to 4,594 s each on 4 vCPUs (AMD EPYC, Intel Xeon).", "r²SCAN relaxation, 128 runs (164 atoms): 271 to 3,019 s each on 16 vCPUs (AMD EPYC, Intel Xeon).", "HSE06 single point, 4 runs (164 atoms): 438 to 837 s each on 16 vCPUs (AMD EPYC, Intel Xeon)."]}